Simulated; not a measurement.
{"material": "amorphous SiO₂/largely crystalline HfO₂ with an oxide layer of 75% Nb and 25% Te", "family": "dipole layers between amorphous silica and largely crystalline hafnia", "design": {"dopant": "Te", "codopant": "Nb", "share": 75}, "added_cations_1e14_per_cm2": {"Nb": 5.44, "Te": 1.81}, "method": "Learned potentials made this structure. NEP89 quenched the two films, and PET-MAD relaxed them, and then, with every mass set to 25 u, melted the middle of the stack at 5000 K, held it at 3200 K for 4.5 ps, cooled it to 1400 K in 9 ps and then to 100 K, and relaxed it. r²SCAN at 500 eV (PAW, Γ point, dipole correction) then relaxed it for up to 12 steps, towards 0.12 eV/Å. Atoms tagged 0 stayed where the potentials put them, and those tagged 2 moved as one body. The undoped stacks' and crystalline oxides' values were calculated beforehand in the DFT code, with the same PAW files. A threshold shift is the vacuum step of a blank, which is the same stack with a layer of HfO₂, less this stack's.", "check_against_measurements": "This method missed its check: for six elements, differences between mean shifts were 0.32 V off, where 0.25 was allowed and predicting no change gives 0.44. That supports a large change's direction, and not its size. The other quantities are unchecked. No measured shift was compared for Nb. No measured shift was compared for Te.", "limits": "There is no silicon channel, gate metal or fixed charge, and the layer was put at the interface by hand. The potentials have no explicit long-range electrostatics. PET-MAD's energies favour large dipoles more than r²SCAN's do, so it probably exaggerates differences between layers. The slab's free faces can set its gap. The melt's height is fixed by an assumed volume for each oxide, which the added thickness mostly repeats.", "note": "This is one small glass. Its step scatters from glass to glass by 0.6 to 1.2 V, depending on the layer, so only the mean of many is a prediction. A state's shares are as the DFT code divides it among the atoms, and another division would give other shares.", "zero_of_the_shifts": "The blank only adds HfO₂ to HfO₂, which should shift nothing, yet its vacuum step lies 0.26 ± 0.05 V from that of the stack with no layer, for an unknown cause. So the zero of these shifts is unsure by about that much, and those from the blank were mostly more negative than the measured ones.", "threshold_shift_of_all_cells_V": {"mean": -0.487, "standard_error": 0.064, "cells": 126, "mean_from_the_stack_with_no_layer": -0.21}, "r2SCAN": {"vacuum_step_hafnia_less_silica_eV": -0.898, "slab_gap_eV": 3.142, "highest_filled_state_shares": {"Si": 0.01, "O": 0.78, "Hf": 0.01, "Nb": 0.06, "Te": 0.14}, "lowest_empty_state_shares": {"Si": 0.0, "O": 0.35, "Hf": 0.04, "Nb": 0.6, "Te": 0.01}, "threshold_shift_V": -0.796, "largest_force_left_eV_per_angstrom": 0.804, "dopants": {"Nb": {"effective_coordination_number": 4.85, "oxygen_bond_angstrom": 1.929, "share_of_its_oxygens_on_Si": 0.24, "share_of_its_oxygens_on_Hf": 0.62}, "Te": {"effective_coordination_number": 3.42, "oxygen_bond_angstrom": 1.939, "share_of_its_oxygens_on_Si": 0.43, "share_of_its_oxygens_on_Hf": 0.0}}, "Si_O_Si_bridges": 42, "oxygens_on_one_Si": 12, "O_O_bonds": 0}, "structure_from_the_learned_potentials": {"cell_angstrom": [10.5, 10.5, 30.0], "elements": "Si O O O O O Si O O O O O Si Si O Si O O O Si O O O Si O Si Si Si O O Si Si O Si Si Si O O O Si Si O Si O O Si O O O O O Si O Si O O O O Si O Si O Si O O O O O O O O O O O O O O O Hf Hf O O O O O Hf Hf Hf Hf O O O O O O O Hf O Hf Hf O Hf O Hf Hf O O O O O Hf O O O O O O Hf O O O Hf O O Hf Hf O Hf O O Hf O Hf Hf O Hf O O O O O O Hf Hf Nb O O O O Nb O O Nb O O O Nb Nb Nb O O O O O Te O O O Te O O", "tags": "110111110011111110000100100001110110001000001000001010101010001011100111111222121221212111212211212222212221112112122112121111122212212211122211111111111111111111111111111", "positions_angstrom": [[0.108, 3.49, 10.891], [5.309, 0.838, 12.148], [5.498, 1.942, 7.847], [5.966, 8.246, 11.978], [9.136, 4.144, 11.263], [4.682, 7.131, 9.867], [3.574, 6.022, 9.596], [8.695, 2.217, 17.487], [8.62, 5.064, 6.748], [3.021, 6.167, 8.054], [2.661, 0.982, 12.225], [5.611, 4.998, 12.418], [5.215, 8.464, 10.584], [7.194, 7.611, 12.824], [3.681, 3.325, 12.216], [3.887, 7.75, 16.625], [8.268, 5.828, 9.322], [2.45, 4.68, 5.845], [6.457, 4.384, 8.076], [3.416, 8.642, 6.309], [3.221, 0.674, 7.487], [0.74, 4.602, 9.847], [1.993, 8.897, 7.104], [6.089, 3.212, 7.025], [1.511, 7.084, 19.095], [8.752, 9.887, 7.37], [2.376, 6.126, 6.539], [6.188, 8.374, 7.859], [5.011, 3.895, 6.022], [3.833, 1.478, 9.94], [4.862, 4.049, 11.393], [3.92, 0.571, 11.294], [9.232, 0.253, 6.07], [0.916, 6.225, 10.187], [3.07, 2.376, 15.906], [0.744, 7.982, 7.631], [3.233, 3.182, 7.84], [9.786, 8.64, 7.542], [0.847, 7.434, 9.127], [7.53, 5.58, 7.864], [8.826, 3.444, 6.649], [0.48, 1.343, 7.688], [0.002, 1.269, 6.128], [3.533, 9.895, 5.278], [4.251, 4.622, 10.002], [3.462, 3.5, 6.241], [7.404, 2.807, 6.177], [4.726, 8.61, 7.242], [8.807, 0.345, 8.689], [3.287, 2.171, 5.334], [8.493, 4.668, 14.862], [3.953, 1.818, 8.389], [7.326, 5.342, 17.376], [2.821, 0.724, 5.881], [6.019, 3.022, 10.755], [9.991, 2.781, 5.721], [6.745, 6.769, 14.133], [9.069, 2.975, 8.191], [8.793, 5.715, 10.86], [6.768, 6.92, 7.441], [9.789, 1.638, 8.748], [0.836, 6.633, 6.701], [2.416, 2.514, 12.81], [7.237, 9.408, 7.196], [4.001, 9.521, 10.837], [10.331, 2.027, 10.212], [1.055, 3.166, 12.163], [3.229, 7.18, 5.628], [1.272, 0.677, 5.367], [10.174, 6.529, 11.151], [4.887, 6.538, 16.403], [6.256, 8.904, 9.412], [0.822, 5.376, 20.813], [8.802, 5.297, 21.154], [8.714, 0.096, 18.993], [9.969, 5.362, 24.673], [1.912, 5.368, 24.712], [7.48, 3.62, 22.904], [4.772, 0.173, 20.618], [0.764, 0.113, 24.293], [3.844, 8.777, 20.933], [10.007, 3.612, 22.715], [1.914, 8.862, 24.712], [6.271, 3.7, 18.948], [4.714, 5.374, 24.654], [10.019, 0.225, 20.538], [3.345, 8.867, 23.177], [10.117, 3.696, 20.581], [9.048, 4.357, 16.797], [6.482, 7.344, 19.471], [4.716, 1.874, 24.655], [10.428, 5.811, 16.864], [10.006, 7.114, 22.716], [4.755, 7.119, 22.695], [8.814, 1.941, 20.9], [6.408, 10.091, 19.746], [8.597, 5.37, 23.2], [1.046, 3.588, 18.998], [8.597, 1.87, 23.2], [0.765, 7.115, 24.294], [7.482, 7.122, 22.904], [6.005, 0.122, 24.287], [4.714, 8.871, 24.651], [2.281, 5.184, 19.374], [0.766, 3.614, 24.294], [2.226, 0.114, 22.894], [4.754, 3.617, 22.699], [4.239, 5.73, 18.833], [8.991, 7.006, 19.241], [3.438, 5.336, 21.076], [6.007, 3.621, 24.287], [9.405, 8.478, 17.304], [2.368, 7.291, 16.227], [7.154, 5.372, 24.717], [3.515, 1.861, 21.066], [2.229, 3.617, 22.897], [9.97, 8.87, 24.671], [7.839, 8.755, 18.787], [9.048, 4.176, 18.951], [1.916, 1.863, 24.712], [1.367, 9.277, 17.466], [6.007, 7.122, 24.284], [6.043, 5.327, 20.937], [0.937, 9.121, 20.445], [4.819, 6.926, 20.443], [7.549, 5.476, 19.489], [4.288, 1.322, 15.65], [3.346, 1.867, 23.18], [7.157, 1.873, 24.722], [7.479, 0.123, 22.905], [4.956, 3.613, 20.56], [7.154, 8.873, 24.718], [3.345, 5.369, 23.18], [5.228, 4.78, 17.189], [2.226, 7.117, 22.892], [8.597, 8.873, 23.198], [8.952, 8.912, 21.022], [1.993, 1.728, 16.997], [6.007, 1.883, 20.702], [4.753, 0.12, 22.698], [9.974, 1.864, 24.668], [10.005, 0.11, 22.713], [10.359, 7.232, 20.615], [7.282, 1.592, 19.098], [5.638, 0.049, 16.204], [8.205, 8.81, 13.246], [7.15, 2.856, 13.289], [3.612, 3.756, 16.548], [0.94, 1.915, 20.921], [0.448, 7.576, 16.544], [3.455, 3.361, 19.159], [6.0, 1.22, 17.663], [2.266, 9.013, 18.972], [10.297, 8.086, 14.907], [4.375, 9.109, 15.901], [2.428, 6.306, 10.718], [10.357, 1.464, 16.86], [2.13, 1.953, 19.428], [6.843, 4.813, 14.011], [10.483, 3.023, 15.981], [6.976, 0.114, 14.914], [9.709, 0.195, 15.574], [3.218, 0.249, 19.178], [6.807, 9.218, 17.145], [8.498, 9.154, 15.253], [2.361, 2.549, 14.414], [5.853, 4.176, 15.328], [0.522, 0.928, 18.752], [6.951, 1.774, 11.831], [3.846, 8.188, 18.271], [7.8, 6.394, 11.902]]}, "structure_after_r2SCAN": {"cell_angstrom": [10.5, 10.5, 30.0], "elements": "Si O O O O O Si O O O O O Si Si O Si O O O Si O O O Si O Si Si Si O O Si Si O Si Si Si O O O Si Si O Si O O Si O O O O O Si O Si O O O O Si O Si O Si O O O O O O O O O O O O O O O Hf Hf O O O O O Hf Hf Hf Hf O O O O O O O Hf O Hf Hf O Hf O Hf Hf O O O O O Hf O O O O O O Hf O O O Hf O O Hf Hf O Hf O O Hf O Hf Hf O Hf O O O O O O Hf Hf Nb O O O O Nb O O Nb O O O Nb Nb Nb O O O O O Te O O O Te O O", "tags": "110111110011111110000100100001110110001000001000001010101010001011100111111222121221212111212211212222212221112112122112121111122212212211122211111111111111111111111111111", "positions_angstrom": [[-0.009, 3.551, 10.826], [5.096, 0.714, 12.189], [5.498, 1.942, 7.847], [5.745, 8.248, 11.975], [9.036, 4.198, 11.26], [4.618, 7.073, 9.869], [3.53, 5.947, 9.597], [8.144, 2.035, 17.298], [8.62, 5.064, 6.748], [3.021, 6.167, 8.054], [2.47, 0.986, 12.098], [5.558, 4.994, 12.303], [5.081, 8.445, 10.538], [6.979, 7.592, 12.778], [3.61, 3.278, 12.27], [3.158, 7.68, 16.792], [8.264, 5.866, 9.301], [2.45, 4.68, 5.845], [6.457, 4.384, 8.076], [3.416, 8.642, 6.309], [3.221, 0.674, 7.487], [0.586, 4.644, 9.74], [1.993, 8.897, 7.104], [6.089, 3.212, 7.025], [0.623, 7.076, 19.109], [8.752, 9.887, 7.37], [2.376, 6.126, 6.539], [6.188, 8.374, 7.859], [5.011, 3.895, 6.022], [3.801, 1.479, 9.931], [4.78, 3.958, 11.382], [3.761, 0.523, 11.246], [9.232, 0.253, 6.07], [0.849, 6.228, 10.167], [2.499, 2.229, 15.823], [0.744, 7.982, 7.631], [3.233, 3.182, 7.84], [9.786, 8.64, 7.542], [0.846, 7.463, 9.137], [7.53, 5.58, 7.864], [8.826, 3.444, 6.649], [0.48, 1.343, 7.688], [0.002, 1.269, 6.128], [3.533, 9.895, 5.278], [4.195, 4.531, 9.985], [3.462, 3.5, 6.241], [7.404, 2.807, 6.177], [4.726, 8.61, 7.242], [8.807, 0.345, 8.689], [3.287, 2.171, 5.334], [7.987, 4.594, 15.042], [3.953, 1.818, 8.389], [6.68, 5.057, 17.358], [2.821, 0.724, 5.881], [5.941, 2.87, 10.862], [9.991, 2.781, 5.721], [6.542, 6.75, 14.088], [9.069, 2.975, 8.191], [8.725, 5.773, 10.855], [6.768, 6.92, 7.441], [9.789, 1.638, 8.748], [0.836, 6.633, 6.701], [2.25, 2.506, 12.718], [7.237, 9.408, 7.196], [3.84, 9.49, 10.723], [10.271, 2.053, 10.216], [0.999, 3.296, 12.046], [3.229, 7.18, 5.628], [1.272, 0.677, 5.367], [10.128, 6.549, 11.156], [4.285, 6.597, 16.468], [6.183, 8.878, 9.418], [-0.174, 5.209, 20.544], [7.834, 5.103, 21.082], [7.692, 0.053, 19.016], [8.98, 5.238, 24.587], [0.923, 5.244, 24.626], [6.491, 3.495, 22.818], [3.936, 0.053, 20.554], [-0.225, -0.012, 24.207], [2.759, 8.683, 20.884], [9.017, 3.487, 22.63], [0.924, 8.737, 24.626], [5.181, 3.697, 18.822], [3.724, 5.25, 24.568], [9.07, 0.074, 20.476], [2.355, 8.742, 23.092], [9.154, 3.518, 20.561], [8.48, 4.136, 16.933], [5.489, 7.073, 19.249], [3.726, 1.749, 24.57], [9.986, 5.509, 17.3], [9.017, 6.989, 22.63], [3.766, 6.994, 22.61], [7.853, 1.769, 20.93], [5.436, 9.619, 19.926], [7.608, 5.245, 23.114], [-0.065, 3.283, 18.844], [7.607, 1.745, 23.114], [-0.225, 6.99, 24.209], [6.493, 6.997, 22.819], [5.016, -0.002, 24.202], [3.725, 8.747, 24.566], [1.156, 5.047, 18.982], [-0.224, 3.489, 24.209], [1.237, -0.01, 22.808], [3.765, 3.493, 22.614], [3.163, 5.544, 18.643], [8.035, 6.802, 19.257], [2.431, 5.248, 20.924], [5.017, 3.496, 24.201], [8.791, 8.322, 17.515], [1.697, 7.059, 16.424], [6.165, 5.247, 24.631], [2.54, 1.782, 20.998], [1.239, 3.493, 22.812], [8.98, 8.746, 24.586], [6.9, 8.596, 18.877], [7.804, 3.61, 19.063], [0.927, 1.739, 24.626], [0.713, 9.119, 17.389], [5.017, 6.997, 24.198], [5.006, 5.227, 20.839], [0.001, 9.028, 20.447], [3.739, 6.836, 20.229], [6.568, 5.319, 19.481], [3.741, 1.211, 15.627], [2.356, 1.742, 23.094], [6.168, 1.749, 24.636], [6.489, -0.001, 22.82], [3.874, 3.572, 20.445], [6.165, 8.748, 24.632], [2.355, 5.244, 23.094], [4.467, 4.752, 17.096], [1.236, 6.992, 22.807], [7.607, 8.748, 23.113], [8.024, 8.766, 20.925], [1.345, 1.533, 16.795], [5.054, 1.801, 20.472], [3.764, -0.005, 22.613], [8.985, 1.739, 24.583], [9.015, -0.014, 22.627], [9.458, 7.116, 20.55], [6.597, 1.812, 19.07], [5.022, -0.111, 16.253], [7.912, 8.838, 13.284], [6.708, 2.779, 13.508], [2.944, 3.626, 16.488], [-0.05, 1.778, 20.905], [-0.24, 7.415, 16.75], [2.342, 3.257, 19.065], [5.399, 1.065, 17.686], [1.396, 8.988, 19.041], [9.625, 7.735, 15.078], [3.569, 9.095, 16.111], [2.362, 6.208, 10.702], [9.816, 1.332, 16.674], [1.193, 1.783, 19.448], [6.403, 4.791, 14.09], [9.896, 2.909, 15.838], [6.367, -0.112, 14.91], [9.173, 0.036, 15.387], [2.41, 0.191, 19.107], [6.037, 9.032, 17.165], [7.938, 9.058, 15.225], [1.95, 2.464, 14.288], [5.141, 4.285, 15.184], [-0.223, 0.626, 18.682], [6.742, 1.662, 12.075], [3.039, 8.059, 18.454], [7.699, 6.519, 11.805]]}, "run_times": ["melt and quench of 2 cells with the learned potential PET-MAD, 64 runs (171 atoms): 3,088 to 7,959 s each on 4 vCPUs (AMD EPYC, Intel Xeon).", "r²SCAN relaxation, 128 runs (171 atoms): 127 to 1,144 s each on 16 vCPUs (AMD EPYC, Intel Xeon).", "HSE06 single point, 4 runs (171 atoms): 452 to 833 s each on 16 vCPUs (AMD EPYC, Intel Xeon)."]}